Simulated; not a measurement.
{"formula": "Tl3TaSe4", "space_group": "I-43m", "property": "refractive index and optical absorption", "method": {"name": "r²SCAN with spin–orbit coupling, by independent particles, with the shift that would give HSE06's gap without the coupling, and without excitons, local fields or phonons", "program": "dft", "known_error": "In our tests it missed 15 measured gaps of compounds of Tl, Pb or Bi by 0.4 eV on average, mostly too low, and eight refractive indices were 4% too high."}, "notes": ["Each transition is smeared by 0.1 eV, which limits how well an onset is placed.", "The remaining notes are on the crystal's structure and ground state.", "The gap in r²SCAN+rVV10 is typically 20 to 30% too narrow, by our tests.", "With spin–orbit coupling a gap in r²SCAN+rVV10 is usually too narrow, so it needn't be nearer the real one than the gap without."], "caution": "Some of these results are doubtful; see the notes after them.", "values": {"refractive_index_at_long_wavelengths": 2.8, "electronic_permittivity": 7.87, "refractive_index_at_589_nm": 3.19, "abbe_number": null, "onset_of_direct_absorption_at_1_per_μm_eV": 2.51, "onset_above_band_gap_eV": 0.16, "onset_of_direct_absorption_at_10_per_μm_eV": 2.83, "direct_absorption_at_589_nm_per_μm": 0, "efficiency_of_an_ideal_solar_cell_0.5_μm_thick_by_direct_absorption_percent": 11.7}, "structure": {"cell": {"a": 7.873}, "sites": [["Tl", "6b", 0, 0.5, 0.5], ["Ta", "2a", 0, 0, 0], ["Se", "8c", 0.176, 0.176, 0.176]], "relaxed_in": "r²SCAN+rVV10", "starting_structure": "a calculated one from the Materials Project"}, "ground_state": {"method": "r²SCAN+rVV10", "program": "dft", "energy_above_hull_meV_per_atom": 0, "magnetic_order": "none"}, "notes_on_the_results": {"notes": ["Every transition is moved up by 0.32 eV, which without the coupling would make the least direct gap 2.78 eV, as in HSE06. The coupling narrows r²SCAN's least direct gap by 0.33 eV, to 2.12 eV, which the shift makes 2.45 eV. It narrows r²SCAN's band gap by 0.43 eV, and the same change turns the 2.78 eV in HSE06 into 2.35 eV.", "Up to 9 eV, the mean ε₂, smoothed, has peaks of 15 at 3.7 eV and 9.3 at 5.6 eV.", "The index rises by 0.5092 from 656 to 486 nm, for an Abbe number of 4.3, which doesn't count, since the crystal absorbs at or near those wavelengths.", "Sunlight (AM1.5G) offers 8.2 mA/cm² above the band gap of 2.35 eV, of which a film 500 nm thick on a mirror, with no reflection at its front, absorbs 6.2 by direct transitions. With only the radiative loss of a perfect absorber with that gap, a film's efficiency would be 11.7%.", "Without the coupling, by the same functional and shift, absorption would reach 1 per μm at 2.88 eV, which is 0.10 eV above its band gap of 2.78 eV; the index at 589 nm would be 3.07; the Abbe number would be 6.3; a film's efficiency would be 6.1%."]}, "run_times": {"this_property": ["r²SCAN single point, 2 runs (8 atoms): 7 s (32 k-points) and 12 s (6×6×6 k-mesh) on 4 vCPUs (AMD EPYC).", "r²SCAN single point with band energies, 2 runs (8 atoms, 32 k-points): 8 s (bands at 7 k-points) and 9 s (bands at 19 k-points) on 4 vCPUs (AMD EPYC).", "HSE06 single point (8 atoms, 32 k-points): 14 s on 16 vCPUs (AMD EPYC).", "r²SCAN+SOC single point with band energies (8 atoms, 32 k-points, with a search for the band edges over many further k-points): 8 s on 16 vCPUs (AMD EPYC).", "r²SCAN+SOC single point with independent-particle optics (8 atoms, 4×4×4 k-mesh, 24×24×24 k-mesh for the optics, 98 empty bands): 32 min on 16 vCPUs (AMD EPYC).", "r²SCAN single point with independent-particle optics (8 atoms, 4×4×4 k-mesh, 24×24×24 k-mesh for the optics, 49 empty bands): 2.5 min on 16 vCPUs (AMD EPYC).", "r²SCAN single point with independent-particle optics (8 atoms, 4×4×4 k-mesh, 49 empty bands): 38 s on 4 vCPUs (AMD EPYC).", "Together these used 9.5 vCPU-hours."]}}